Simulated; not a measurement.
{"formula": "BaPd(SO4)2", "space_group": "C2/m", "property": "point defect", "of": {"defect": "C on O's site", "site": ["O", "8j", 0.0027, 0.2606, 0.314]}, "method": {"name": "r²SCAN supercell at one k-point, searched from several starting structures in PBEsol, corrected for its size, and set against HSE06's band edges", "program": "VASP 6.6.1, with our DFT code for the band edges and the permittivity, and pydefect 0.10.1 for the correction", "known_error": "Twenty-four acceptors' levels were 0.26 eV from measured ones on average, and mostly too deep; formation energies were 0.5 eV off for Schottky and Frenkel pairs, nearly all in halides, and a like calculation of neutral oxygen vacancies was 0.8 eV off."}, "notes": ["Only the nearest neighbours are listed, so longer bonds may be left out.", "The remaining notes are on the crystal's structure and ground state.", "In our tests on compounds of Rh, Ir, Pd, Pt or Au with oxygen or a halogen, the gap in r²SCAN was typically 30 to 50% narrower than HSE06's, which may itself be too wide."], "caution": "Some of these results are doubtful; see the notes after them.", "values": {"stable_charges": null, "transition_levels": null, "formation_energy_with_fermi_level_at_valence_band_top_eV": null, "formation_energy_with_fermi_level_in_mid_gap_eV": null}, "structure": {"cell": {"a": 10.408, "b": 5.069, "c": 8.14, "beta": 118.7}, "sites": [["Ba", "2a", 0, 0, 0], ["Pd", "2c", 0, 0, 0.5], ["S", "4i", 0.406, 0, 0.232], ["O", "4i", 0.285, 0, 0.2724], ["O", "4i", 0.3637, 0, 0.0317], ["O", "8j", 0.0027, 0.2606, 0.314]], "relaxed_in": "r²SCAN", "starting_structure": "a calculated one from the Alexandria database"}, "ground_state": {"method": "r²SCAN", "program": "our DFT code", "energy_above_hull_meV_per_atom": 25, "magnetic_order": "none"}, "notes_on_the_results": {"notes": ["Charges from +2 to −2 were calculated, in a supercell of 48 atoms whose images lie 9.6 Å apart. There, at one mean-value k-point, away from Γ, VASP relaxed 16 defect structures with PBEsol, and then, with r²SCAN, the best at each charge that the defect held. A relaxation stops, often at its first step in the second functional, once it is predicted to gain under 4 meV more in the first or 8 meV in the second, and that gain is counted. One that runs out of steps may have up to 50 meV left. The size correction (after Kumagai and Oba) uses a static permittivity of 4.9 to 8.3 by axis. Of three sites it is on the one that is lowest at a charge of −2, by 1.95 and 2.78 eV in PBEsol. Its other charges were started only there, and on another site its levels may differ.", "The band edges are HSE06's, by our DFT code, 3.3 eV apart. Aligned by the mean electrostatic potential, HSE06's valence-band top lies 1.08 eV below r²SCAN's, and its conduction-band bottom 0.68 eV above r²SCAN's, whose gap is 1.57 eV with the supercell's settings. Unless it is said below, a deep level stays put while those edges move, so its depth changes by that edge's shift.", "The defect's levels aren't settled, since at a charge of +2 the whole cell rearranged. Started from the same rearrangement, the perfect supercell gains nothing that matters in PBEsol, so the rearrangement is the defect's own, and reaches too far for this cell.", "The study goes on without counting those runs of the defect, so none of the numbers below is settled. As the Fermi level rises through the gap, the defect's charge goes from +1 to 0, then −1. (+1/0) lies 0.92 eV above the valence-band top and 2.41 eV below the conduction-band bottom. (0/−1) lies 2.81 eV above the valence-band top and 0.52 eV below the conduction-band bottom.", "At a charge of −1, with one unpaired electron and 45% of the atoms' spin on one C, it has 1 S at 1.69 Å and 1 Pd at 1.89 Å, where O had 1 S at 1.51 Å and 1 Pd at 2.02 Å. At a charge of 0, it has 1 S at 1.75 Å and 1 Pd at 1.81 Å, where O had 1 S at 1.51 Å and 1 Pd at 2.02 Å. At a charge of +1, with one unpaired electron and 55% of the atoms' spin on one C, it has 1 S at 1.73 Å and 1 Pd at 1.78 Å, where O had 1 S at 1.51 Å and 1 Pd at 2.02 Å.", "Formation energy, not settled: 5.89 eV with the Fermi level in mid-gap (4.97 eV at the valence-band top and 5.37 eV at the conduction-band bottom), under the conditions of growth that favour the defect most, with chemical potentials, counted from the elements at 0 K, of −1.35 eV for C and −1.37 eV for O, in equilibrium with solid PdSO₄ from OQMD, solid CO₂ from the Materials Project and solid PdS from the Materials Project. These energies put the crystal 25 meV per atom above its competing phases of other formulas, which is within the functional's error, so it is taken as level with them, which narrows the chemical potentials' range or fixes them.", "At a charge of +1 the defect can capture an electron from the conduction-band bottom, which frees 2.41 eV. Its luminescence isn't settled, since its levels aren't, so these numbers are only for information. The atoms then move, by 4.3 amu^½ Å in mass-weighted distance, and give 1.13 eV to phonons, so the emission peaks at 1.27 eV. Of that relaxation, 0.42 eV is the correction for the cell's size, mostly for the ions' polarisation beyond it. The motion and its forces are only those within the cell. By the forces that set off that motion, the phonons' mean energy is 76 meV, and so the Huang–Rhys factor is 15. That makes the band 0.69 eV wide at half its height in the cold, and 0.73 eV at 300 K. The two states' parabolas cross 0.36 eV up, which is the classical barrier to capture without light. Any error in HSE06's gap passes into these energies.", "At a charge of +2 and −2 at least one starting structure didn't settle, or rearranged the whole cell, and is left out.", "These further numbers aren't settled. Another state at a charge of +2 isn't counted, since the whole cell rearranged. If it is counted, then by r²SCAN's own states, at +2, +1, 0 and −1, (+2/0) lies 1.05 eV below the conduction-band bottom. The formation energy in mid-gap is then 4.66 eV, under the conditions of growth that favour the defect most."]}, "run_times": {"this_property": ["Our DFT code, r²SCAN single point (12 atoms, 60 k-points): 12 s on 4 vCPUs (Intel Xeon).", "Our DFT code, HSE06 single point with band energies (12 atoms, 60 k-points, bands at 2 k-points): 52 s on 16 vCPUs (Intel Xeon).", "Our DFT code, r²SCAN single point with band energies (12 atoms, 100 k-points, bands at 4 k-points): 12 s on 4 vCPUs (Intel Xeon).", "Our DFT code, r²SCAN DFPT Γ-point phonons, permittivity and Born charges with their ground state (12 atoms, 100 k-points, further k-points of its own for the field's response): 56 s on 16 vCPUs (Intel Xeon).", "pydefect, finite-size charge corrections, 18 runs: 2 to 4 s each on 4 vCPUs (AMD EPYC), summing to 49 s.", "Its runs, timed or not, include those on the perfect crystal, and any on an element, but not those behind its hull of competing phases."]}}